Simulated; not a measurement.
{"formula": "CsNaTe", "space_group": "P4/nmm", "property": "point defect", "of": {"defect": "F on Te's site"}, "method": {"name": "HSE06 supercell at one k-point, with the atoms held where r²SCAN+rVV10 left them after a search in PBEsol, and corrected for its size", "program": "VASP 6.6.1, with our DFT code for the band gap and the permittivities, and pydefect 0.10.1 for the correction"}, "notes": ["Charges from +1 to −1 were calculated, in a supercell of 48 atoms whose images lie 13.6 Å apart. There, at one mean-value k-point, away from Γ, VASP relaxed ten defect structures with PBEsol, and then, with r²SCAN+rVV10, the best at each charge that the defect held. A relaxation stops, often at its first step in the second functional, once it is predicted to gain under 4 meV more in the first or 8 meV in the second, and that gain is counted. One that runs out of steps may have up to 50 meV left. The size correction (after Kumagai and Oba) uses a static permittivity of 7.3 to 7.6 by axis.", "Only the nearest neighbours are listed, so longer bonds may be left out.", "The remaining notes are on the crystal's structure and ground state.", "The gap in r²SCAN+rVV10 is typically 20 to 30% too narrow, by our tests.", "With spin–orbit coupling a gap in r²SCAN+rVV10 is usually too narrow, so it needn't be nearer the real one than the gap without."], "caution": "Some of these results are doubtful; see the notes after them.", "values": {"host_band_gap_eV": 2.9, "stable_charges": [1, 0], "transition_levels": [{"charges": "+1/0", "above_valence_band_eV": 2.27, "below_conduction_band_eV": 0.63}]}, "structure": {"origin_choice": 2, "cell": {"a": 5.278, "c": 8.508}, "sites": [["Cs", "2c", 0.25, 0.25, 0.3449], ["Na", "2a", 0.75, 0.25, 0], ["Te", "2c", 0.25, 0.25, 0.7998]], "relaxed_in": "r²SCAN+rVV10", "starting_structure": "a calculated one from the Materials Project"}, "ground_state": {"method": "r²SCAN+rVV10", "program": "our DFT code", "energy_above_hull_meV_per_atom": 0, "magnetic_order": "none"}, "notes_on_the_results": {"notes": ["VASP then ran HSE06 on three of the defect's structures and on the perfect cell, with the atoms held. Those are the states that were stable in r²SCAN or might become so, and the hybrid hasn't tested any other charge. The valence-band top is the perfect cell's highest level, moved by r²SCAN's step from its k-point to the true top, and the gap of 2.9 eV is HSE06's by our DFT code. These values leave out spin–orbit coupling, which narrows the ground state's gap by 0.25 eV.", "As the Fermi level rises through the gap, the defect's charge goes from +1 to 0. (+1/0) lies 2.27 eV above the valence-band top and 0.63 eV below the conduction-band bottom. No negative state was found to be stable in the gap (though the crossing (0/−1) lies only 0.10 eV inside the conduction band).", "Counting from the valence-band top, the study from r²SCAN+rVV10's energies, in the same gap, has (+1/0) at 2.10 eV.", "At a charge of +1, it has 4 Na at 2.39 Å and 1 Cs at 3.19 Å, where Te had 4 Na at 3.14 Å and 5 Cs at 3.87 to 3.93 Å (of which 5 Cs are now 4.89 to 5.76 Å away), and lies 1.6 Å off the site. At a charge of 0, with one unpaired electron and 47% of the atoms' spin on five Cs and one F, it has 4 Na at 2.32 Å and 1 Cs at 2.91 Å, where Te had 4 Na at 3.14 Å and 5 Cs at 3.87 to 3.93 Å (of which 5 Cs are now 5.00 to 5.94 Å away), and lies 1.9 Å off the site.", "HSE06 often makes so wide a gap too narrow, by a few tenths of an eV or, in the widest, by over 2 eV, so levels may lie further from one edge or both than is given, and one just inside the true gap may be missed.", "The remaining notes are on the crystal's structure and ground state.", "Learned potentials relaxed some other structures of this formula and put them higher, and DFT didn't calculate them, so one may still be lower."], "on_the_method": {"known_error": "Twenty donors' levels were 0.13 eV from measured ones on average, but the eight deeper than 0.1 eV were 0.3 off and the worst 1.2."}}, "run_times": {"this_property": ["Our DFT code, r²SCAN single point, 2 runs (6 atoms): 7 s (36 k-points) and 8 s (150 k-points) on 4 vCPUs (AMD EPYC).", "Our DFT code, r²SCAN single point with band energies, 2 runs (6 atoms, 36 k-points): 8 s (bands at 12 k-points) and 12 s (bands at 46 k-points) on 4 vCPUs (AMD EPYC).", "Our DFT code, HSE06 single point with band energies (6 atoms, 75 k-points, bands at 2 k-points): 43 s on 16 vCPUs (Intel Xeon).", "Our DFT code, r²SCAN single point with band energies (6 atoms, 72 k-points, bands at 4 k-points): 13 s on 4 vCPUs (Intel Xeon).", "Our DFT code, r²SCAN DFPT Γ-point phonons, permittivity and Born charges with their ground state (6 atoms, 64 k-points, further k-points of its own for the field's response): 15 s on 16 vCPUs (AMD EPYC).", "pydefect, finite-size charge corrections, 11 runs: 2 to 3 s each on 4 vCPUs, summing to 26 s.", "Its runs, timed or not, include those on the perfect crystal, and the semilocal search for the defect's structures."]}}